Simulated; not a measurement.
{"formula": "ScCoSn3", "space_group": "Cmmm", "property": "electric field gradients and quadrupole couplings", "method": {"name": "r²SCAN", "program": "dft", "known_error": "In our tests on 74 crystals, 83 quadrupole couplings of various elements lay typically 10% from the measured ones, and within 25% four times in five, though small ones can be far off."}, "notes": ["The gradients are for atoms at rest. Vzz is the tensor's principal value of largest size. A coupling is the size of eQVzz/h, for the isotope's tabulated quadrupole moment Q (Stone, IAEA, INDC(NDS)-0833, 2021). A site's number counts its element's sites in the structure's order.", "Spin–orbit coupling is left out, which can move the gradients at and beside Sn. In our tests it moved some heavy elements' by next to nothing, and Bi's in Bi₂Se₃ by over half.", "The remaining notes are on the crystal's structure and ground state.", "r²SCAN puts the magnetic metals Cr, Fe and Co too low in energy beside many of their compounds, so one that has been made can seem unstable, most of all where that element is among its competing phases. r²SCAN puts grey tin, the reference for Sn, about 0.1 eV per atom too far below white tin, the metal (against the real difference in Mehl et al., arXiv:2010.07168). So a metal's formation energy can be about 0.1 eV too high for each Sn atom, as our fit to measured intermetallics also finds, with a wide scatter. That changes its energy above the hull only where elemental Sn is a competing phase."], "caution": "Some of these results are doubtful; see the notes after them.", "values": {"sites": {"Sc": {"Vzz_1e21_V_per_m2": 1.34, "asymmetry": 0.4, "Vzz_axis": "along b", "isotope": "45Sc", "quadrupole_coupling_size_MHz": 7.12, "highest_NQR_line_MHz": 1.5}, "Co": {"Vzz_1e21_V_per_m2": -2.05, "asymmetry": 0.11, "isotope": "59Co", "quadrupole_coupling_size_MHz": 20.8, "highest_NQR_line_MHz": 4.46}, "Sn1": {"Vzz_1e21_V_per_m2": 19.6, "asymmetry": 0.29}, "Sn2": {"Vzz_1e21_V_per_m2": 16.4, "asymmetry": 0.41}, "Sn3": {"Vzz_1e21_V_per_m2": -10.4, "asymmetry": 0.41}}}, "structure": {"cell": {"a": 4.353, "b": 23.763, "c": 4.279}, "sites": [["Sc", "4i", 0, 0.1626, 0], ["Co", "4j", 0, 0.387, 0.5], ["Sn", "4i", 0, 0.4396, 0], ["Sn", "4j", 0, 0.0613, 0.5], ["Sn", "4j", 0, 0.2872, 0.5]], "relaxed_in": "r²SCAN", "starting_structure": "a guess, made by putting other elements into a known structure and scaling its cell"}, "ground_state": {"method": "r²SCAN", "program": "dft", "energy_above_hull_meV_per_atom": 142, "magnetic_order": "none"}, "notes_on_the_results": {"notes": ["At Co, Sn1, Sn2 and Sn3, a coarser mesh of k-points may change the gradient by up to a quarter, or by 0.04 × 10²¹ V/m² where it is small."]}, "run_times": {"this_property": ["r²SCAN single point with electric field gradients, 2 runs (10 atoms): 15 s (880 k-points) and 31 s (1,980 k-points) on 16 vCPUs (AMD EPYC)."]}}